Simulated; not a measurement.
{"material": "amorphous Ga₀.₇Ba₀.₃O₁.₃₅ on Si", "family": "amorphous insulators on silicon, germanium and other cubic channels", "design": {"channel": "Si", "host": "Ga", "guest": "Ba", "share": 0.3, "nitrogen": 0}, "what": "one cell of amorphous Ga₀.₇Ba₀.₃O₁.₃₅", "formula": "Ba14Ga34O65", "method": "Quenched from the melt with the learned potential PET-MAD, which also gave the vibrations, and relaxed with its cell in r²SCAN (our DFT code). The gap with vibrations is from one snapshot, so its difference from the gap at rest is noisy. A gap is at Γ. It passes over one filled level for every 20 anions, and up to as many empty ones that are spread over fewer than ten atoms. The optical permittivity is from r²SCAN in VASP.", "check_against_measurements": {"summary": "This method failed its check, against internal photoemission from one group on 12 channels and photoemission from seven groups on silicon. Between channels, a change in the insulator's conduction edge over the channel's valence edge was 0.68 eV off (root mean square), where 0.5 was allowed and predicting no change gives 0.70. A change of insulator was 0.69 eV off for electrons, against 0.64, and 0.87 for holes, against 0.92. Without silica, both were about twice as far off as predicting no change. Against internal photoemission, the conduction edges of insulators other than silica lay 0.5 eV too low on silicon, on average, and 0.5 eV too high on germanium. Barriers for holes were 0.7 eV too high on average, and Al₂O₃'s and HfO₂'s on silicon 0.9 to 2.3 eV too high. Nine of the alloy channels weren't compared, SiGe among them. The channel's gap, which the barrier for electrons subtracts, is unchecked, as are the density, the permittivity and the bonds.", "properties": {}}, "caveats": ["By our own rule, a cell is partly crystallised if its cations' strongest Bragg peak is over half a perfect crystal's. Glassy ones have 0.15 to 0.4 of it, and some lie between.", "The hybrid's gaps of these glasses can miss those of real films by about 2 eV either way. Silica's is 9.9 eV against a measured 8.9 (Afanas'ev and Stesmans, 2000)."], "quench_ps": 13.8, "partly_crystallised": false, "density_g_cm3": 4.972, "optical_permittivity_zz": 3.233, "gap_ev": {"r2scan": 2.785, "hse06": 3.869, "dielectric_dependent_pbe0": 5.169, "dielectric_dependent_pbe0_with_vibrations": 4.766}, "cations": {"Ba": {"anions_around": 6.286, "median_bond_angstrom": 2.738}, "Ga": {"anions_around": 4.088, "median_bond_angstrom": 1.859}}, "largest_force_left_ev_angstrom": 0.037, "structure_from_learned_potential": {"lattice_angstrom": [[12.152, 0.0, 0.0], [0.0, 12.152, 0.0], [0.0, 0.0, 12.152]], "sites_fractional": [["O", 0.2254, 0.0971, 0.9843], ["O", 0.7528, 0.9056, 0.7292], ["O", 0.0766, 0.7608, 0.336], ["Ga", 0.7409, 0.646, 0.4801], ["O", 0.4452, 0.2838, 0.6958], ["Ga", 0.2397, 0.098, 0.1385], ["Ga", 0.4757, 0.4133, 0.7758], ["O", 0.4924, 0.3724, 0.9175], ["Ga", 0.7661, 0.6171, 0.2074], ["Ga", 0.7197, 0.4074, 0.1446], ["Ga", 0.2006, 0.9509, 0.9701], ["O", 0.3241, 0.9699, 0.7132], ["O", 0.7966, 0.3256, 0.0421], ["O", 0.5468, 0.6323, 0.9254], ["O", 0.8641, 0.1028, 0.6157], ["Ga", 0.4012, 0.0525, 0.3443], ["Ba", 0.8831, 0.4141, 0.4484], ["Ga", 0.989, 0.9916, 0.1219], ["O", 0.7227, 0.0187, 0.4754], ["Ga", 0.277, 0.2604, 0.2872], ["O", 0.702, 0.5474, 0.0764], ["Ba", 0.2559, 0.3249, 0.5971], ["Ba", 0.2537, 0.7964, 0.2049], ["Ga", 0.6983, 0.5468, 0.7171], ["O", 0.3452, 0.011, 0.2094], ["O", 0.4394, 0.7596, 0.3329], ["O", 0.5381, 0.9882, 0.347], ["O", 0.1072, 0.6177, 0.8065], ["Ga", 0.727, 0.1476, 0.5591], ["O", 0.0682, 0.5184, 0.2193], ["O", 0.6539, 0.7143, 0.2257], ["O", 0.0331, 0.7903, 0.5727], ["Ba", 0.4265, 0.668, 0.6803], ["O", 0.2361, 0.4783, 0.9867], ["O", 0.9509, 0.0163, 0.2678], ["O", 0.6112, 0.5795, 0.4294], ["Ga", 0.578, 0.7064, 0.3527], ["O", 0.3843, 0.1993, 0.3753], ["Ba", 0.6155, 0.2077, 0.9888], ["O", 0.9558, 0.0425, 0.802], ["O", 0.0949, 0.5679, 0.4322], ["Ba", 0.3024, 0.2711, 0.9195], ["O", 0.1558, 0.3768, 0.788], ["O", 0.4833, 0.0955, 0.8433], ["O", 0.3381, 0.4826, 0.7457], ["Ga", 0.7008, 0.6202, 0.9356], ["Ga", 0.0277, 0.1292, 0.3368], ["Ba", 0.8994, 0.8843, 0.4295], ["Ba", 0.462, 0.5158, 0.0825], ["O", 0.9653, 0.4881, 0.0002], ["O", 0.1262, 0.863, 0.8742], ["O", 0.7103, 0.2658, 0.4708], ["Ga", 0.7633, 0.965, 0.0132], ["O", 0.2712, 0.7265, 0.513], ["Ga", 0.6542, 0.8327, 0.8167], ["Ga", 0.4001, 0.9866, 0.5882], ["O", 0.6755, 0.7892, 0.4505], ["O", 0.498, 0.8333, 0.8136], ["Ga", 0.9264, 0.132, 0.918], ["Ga", 0.8042, 0.0455, 0.7541], ["O", 0.0508, 0.0842, 0.4784], ["O", 0.9827, 0.1304, 0.0543], ["Ga", 0.0349, 0.3013, 0.7518], ["Ga", 0.4148, 0.9625, 0.8365], ["Ga", 0.5283, 0.1585, 0.7108], ["Ba", 0.7458, 0.1389, 0.2833], ["O", 0.1566, 0.1599, 0.2607], ["O", 0.9055, 0.671, 0.1733], ["O", 0.6805, 0.152, 0.7058], ["O", 0.1391, 0.9541, 0.114], ["O", 0.4857, 0.858, 0.5523], ["Ga", 0.3716, 0.8171, 0.4517], ["O", 0.3226, 0.9656, 0.4535], ["Ba", 0.5475, 0.3643, 0.4023], ["O", 0.6634, 0.8634, 0.9629], ["Ga", 0.1691, 0.7217, 0.896], ["O", 0.3002, 0.2502, 0.139], ["O", 0.6831, 0.043, 0.1147], ["Ga", 0.9936, 0.1732, 0.5844], ["O", 0.9397, 0.2502, 0.3255], ["O", 0.5061, 0.0873, 0.5775], ["O", 0.8957, 0.9072, 0.0466], ["Ga", 0.8589, 0.408, 0.9287], ["Ga", 0.2135, 0.5111, 0.8339], ["O", 0.7562, 0.4865, 0.8474], ["O", 0.6945, 0.6887, 0.778], ["Ga", 0.9493, 0.6367, 0.0311], ["O", 0.2742, 0.5665, 0.2151], ["Ga", 0.1219, 0.7157, 0.4796], ["O", 0.6027, 0.3298, 0.1939], ["O", 0.3484, 0.9043, 0.9588], ["O", 0.9348, 0.2842, 0.8654], ["O", 0.7913, 0.4738, 0.26], ["O", 0.8595, 0.6515, 0.385], ["Ga", 0.991, 0.6401, 0.299], ["Ba", 0.9158, 0.7263, 0.7475], ["Ga", 0.1864, 0.5077, 0.3254], ["Ba", 0.0088, 0.3199, 0.1369], ["O", 0.8419, 0.6854, 0.9418], ["Ba", 0.1157, 0.9646, 0.6804], ["O", 0.312, 0.684, 0.8653], ["O", 0.2417, 0.3784, 0.3749], ["Ga", 0.6035, 0.9299, 0.4721], ["O", 0.7931, 0.5762, 0.6024], ["O", 0.1109, 0.18, 0.6876], ["O", 0.9746, 0.3236, 0.6122], ["Ga", 0.1721, 0.5533, 0.0989], ["Ba", 0.5367, 0.8899, 0.1454], ["O", 0.1062, 0.6801, 0.0383], ["O", 0.5642, 0.4946, 0.6832], ["Ga", 0.4344, 0.7412, 0.9393], ["O", 0.4089, 0.7256, 0.0848], ["O", 0.7773, 0.0856, 0.9078]]}, "structure_after_r2scan": {"lattice_angstrom": [[12.1, 0.59, 0.301], [0.59, 12.205, -0.215], [0.301, -0.215, 12.101]], "sites_fractional": [["O", 0.225, 0.1016, 0.9896], ["O", 0.7541, 0.8957, 0.7305], ["O", 0.0668, 0.7417, 0.3327], ["Ga", 0.7396, 0.6631, 0.4927], ["O", 0.4601, 0.264, 0.6772], ["Ga", 0.2762, 0.0924, 0.1315], ["Ga", 0.4798, 0.395, 0.76], ["O", 0.4886, 0.358, 0.9024], ["Ga", 0.744, 0.6269, 0.2197], ["Ga", 0.7041, 0.4241, 0.1496], ["Ga", 0.2039, 0.9541, 0.9667], ["O", 0.3206, 0.9979, 0.7398], ["O", 0.7843, 0.3291, 0.0482], ["O", 0.5419, 0.6339, 0.918], ["O", 0.9087, 0.0872, 0.5436], ["Ga", 0.3835, 0.0271, 0.3675], ["Ba", 0.9109, 0.4184, 0.4394], ["Ga", 0.9934, 0.992, 0.1222], ["O", 0.7196, 0.0509, 0.4432], ["Ga", 0.3149, 0.2512, 0.2735], ["O", 0.6915, 0.5639, 0.0831], ["Ba", 0.2596, 0.2944, 0.5599], ["Ba", 0.2505, 0.7924, 0.2134], ["Ga", 0.6997, 0.5357, 0.7124], ["O", 0.3385, 0.9915, 0.2279], ["O", 0.4134, 0.7489, 0.3516], ["O", 0.5192, 0.9411, 0.3777], ["O", 0.1155, 0.6204, 0.8034], ["Ga", 0.7659, 0.1584, 0.5396], ["O", 0.064, 0.511, 0.2202], ["O", 0.6491, 0.7428, 0.2635], ["O", 0.9969, 0.7896, 0.5672], ["Ba", 0.4307, 0.6565, 0.7028], ["O", 0.2193, 0.4588, 0.9804], ["O", 0.982, 0.0373, 0.2734], ["O", 0.6011, 0.6225, 0.4625], ["Ga", 0.5595, 0.7547, 0.3921], ["O", 0.3764, 0.1757, 0.3891], ["Ba", 0.5847, 0.2097, 0.0244], ["O", 0.9373, 0.0512, 0.7804], ["O", 0.1137, 0.5503, 0.4455], ["Ba", 0.3124, 0.2496, 0.8833], ["O", 0.1518, 0.3655, 0.7773], ["O", 0.5019, 0.0927, 0.8441], ["O", 0.3383, 0.4699, 0.7428], ["Ga", 0.6939, 0.6211, 0.9339], ["Ga", 0.0514, 0.1624, 0.3127], ["Ba", 0.8933, 0.8942, 0.413], ["Ba", 0.4489, 0.517, 0.0673], ["O", 0.9515, 0.4861, 0.9935], ["O", 0.135, 0.8684, 0.87], ["O", 0.741, 0.2839, 0.4669], ["Ga", 0.7594, 0.9663, 0.0242], ["O", 0.2262, 0.7418, 0.5399], ["Ga", 0.6558, 0.828, 0.8185], ["Ga", 0.3976, 0.9596, 0.6107], ["O", 0.6823, 0.8155, 0.4827], ["O", 0.501, 0.8341, 0.8149], ["Ga", 0.9105, 0.1313, 0.9125], ["Ga", 0.7896, 0.032, 0.765], ["O", 0.1028, 0.1954, 0.4477], ["O", 0.97, 0.1216, 0.045], ["Ga", 0.033, 0.2927, 0.7507], ["Ga", 0.4249, 0.9704, 0.8461], ["Ga", 0.5485, 0.1405, 0.7064], ["Ba", 0.775, 0.1707, 0.2618], ["O", 0.1803, 0.1879, 0.2273], ["O", 0.8833, 0.6668, 0.1716], ["O", 0.703, 0.1382, 0.6849], ["O", 0.1406, 0.9389, 0.1048], ["O", 0.4469, 0.816, 0.5744], ["Ga", 0.3373, 0.8039, 0.475], ["O", 0.3037, 0.9654, 0.4866], ["Ba", 0.5802, 0.4184, 0.4169], ["O", 0.6625, 0.8759, 0.963], ["Ga", 0.1618, 0.7225, 0.9014], ["O", 0.3739, 0.2075, 0.1323], ["O", 0.6767, 0.0479, 0.1338], ["Ga", 0.0104, 0.1831, 0.5683], ["O", 0.9502, 0.2744, 0.2771], ["O", 0.5243, 0.031, 0.6002], ["O", 0.891, 0.9075, 0.0719], ["Ga", 0.8472, 0.4043, 0.9349], ["Ga", 0.2047, 0.4937, 0.8274], ["O", 0.7525, 0.4845, 0.8473], ["O", 0.6909, 0.6818, 0.77], ["Ga", 0.931, 0.6365, 0.0251], ["O", 0.2618, 0.5704, 0.1974], ["Ga", 0.0985, 0.7013, 0.4808], ["O", 0.5807, 0.3628, 0.1953], ["O", 0.359, 0.9145, 0.9705], ["O", 0.9367, 0.2781, 0.8732], ["O", 0.7535, 0.4864, 0.2779], ["O", 0.8604, 0.6476, 0.3923], ["Ga", 0.9761, 0.64, 0.2856], ["Ba", 0.9129, 0.6952, 0.7311], ["Ga", 0.1919, 0.5051, 0.3158], ["Ba", 0.0393, 0.3106, 0.0923], ["O", 0.8268, 0.6893, 0.9357], ["Ba", 0.1109, 0.9473, 0.6739], ["O", 0.3113, 0.687, 0.8981], ["O", 0.2817, 0.3835, 0.3473], ["Ga", 0.6179, 0.9611, 0.4855], ["O", 0.7947, 0.5652, 0.5957], ["O", 0.1123, 0.1663, 0.6801], ["O", 0.9558, 0.3234, 0.6261], ["Ga", 0.1575, 0.5517, 0.0924], ["Ba", 0.5419, 0.8907, 0.1555], ["O", 0.0828, 0.6757, 0.0336], ["O", 0.5745, 0.4746, 0.6767], ["Ga", 0.4309, 0.7544, 0.9525], ["O", 0.4247, 0.7353, 0.0995], ["O", 0.7656, 0.083, 0.9168]]}, "run_times": ["r²SCAN and HSE06 on the channel's crystal in our DFT code (8 atoms): 26 s on 16 vCPUs (Intel Xeon).", "melt, quench and vibrations of the glass with PET-MAD, 6 runs (113 atoms): 2,467 to 2,678 s each on 4 vCPUs (AMD EPYC).", "r²SCAN relaxation of the glass in our DFT code, 6 runs (113 atoms): 236 to 598 s each on 16 vCPUs (AMD EPYC, Intel Xeon).", "levels of the glass in our DFT code, once with HSE06 and twice with dielectric-dependent PBE0, 6 runs (113 atoms): 511 to 1,018 s each on 16 vCPUs (AMD EPYC, Intel Xeon).", "melt and quench of the insulator on the channel with PET-MAD, 10 runs (231 atoms): 974 to 4,898 s each on 16 vCPUs (AMD EPYC, Intel Xeon).", "r²SCAN relaxation of the stack in our DFT code, 10 runs (231 atoms): 194 to 571 s each on 16 vCPUs (AMD EPYC, Intel Xeon)."]}